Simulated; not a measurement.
{"material": "A free film of polar orthorhombic (Pca2₁) Hf0.5Zr0.5O2 with (111) faces, 5 layers of cations thick, at its crystal's own lattice, with 2 × (H2O taken up) on each face of the cell, with 1 × (H⁺ taken off on the polarisation's positive face and H⁺ added on its negative one) in the cell", "series": ["A free film of polar orthorhombic (Pca2₁) Hf0.5Zr0.5O2 with (111) faces, 5 layers of cations thick, at its crystal's own lattice, with n × (H2O taken up) on each face of the cell, with 1 × (H⁺ taken off on the polarisation's positive face and H⁺ added on its negative one) in the cell. What changes is the number n.", "A free film of polar orthorhombic (Pca2₁) Hf0.5Zr0.5O2 with (111) faces, 5 layers of cations thick, at its crystal's own lattice, with 2 × (H2O taken up) on each face of the cell. What changes is what cancels the polarisation's bound charge.", "A free film of a compound in the phase polar orthorhombic (Pca2₁) with (111) faces, 5 layers of cations thick, at its crystal's own lattice, with 2 × (H2O taken up) on each face of the cell, with 1 × (H⁺ taken off on the polarisation's positive face and H⁺ added on its negative one) in the cell. What changes is the compound."], "method": "Plane-wave PAW DFT in VASP 6.6.1, with static nuclei and a 600 eV cutoff, on a neutral periodic film of Zr10Hf10O44H8 with 14 Å of vacuum and a dipole correction. It was cut from the crystal's r²SCAN+rVV10 structure (indexed on a cell of 5.248, 5.039 and 5.061 Å at 90.0°, 90.2° and 90.0°), with a face of 7.142 × 7.275 Å at 60.9°. Hf and Zr fill alternate planes, which cross the film. Energies are on a 1×2 k-mesh that is shifted off Γ. Levels are on a 2×2 one with Γ, which can miss a band's edge, and so are HSE06's energies, as differences from r²SCAN+rVV10's. One-shot HSE06 is HSE06's energy and levels on r²SCAN+rVV10's orbitals, without self-consistency. There is no vibrational energy, substrate or electrode. The learned potential PET-MAD, with an electrostatic term of ours, relaxed 1144 arrangements of a face on 1 cut of the crystal, with the inside held, and then 48 whole films. With its steps, r²SCAN+rVV10 relaxed 4 structures, and this is the lowest that keeps the phase. The others ended +0.00, +0.04 and +0.09 eV from it. No larger cell was searched, and no other phase unless the film fell into it. Every atom was free, with no symmetry. The other functionals' values are single points on that structure and on its crystal's. By our own marks, a film keeps its phase if at most a twentieth of its middle layers' bonds break, as few are new, and as vectors they lie within 0.35 Å of the crystal's on average. A bond that moves by over 1.2 Å counts as broken.", "known_errors": ["We have no measured energy for this sort of ending.", "The crystals' ionisation energies in HSE06, one-shot or self-consistent, against 9 from photoemission on oxides and GaN: 7% off on average (our mark is 10%), and 3 are too large in size; the changes between them are 71% off (mark 50%), and 24 of 27 go the right way. This missed our marks.", "A search with twice the effort, from another seed, found a lower form, by over 0.02 J/m², in 3 of 34 films with an ending or moved ions that keep their phase. The largest gain was 0.09 J/m², or 8% of their mean surface energy.", "The records give the forms so found, but a film with no such start may have missed as much.", "With hydrogen on the faces, the levels depend on which of several nearly tied arrangements is lowest. In 33 of our first 94 watered films with several forms, those within 0.1 eV of each other differed by over 0.5 eV in the vacuum's step, and by up to 1.9 eV, or 30% of an ionisation energy.", "In PBEsol, Quantum ESPRESSO's energies for each area differ from VASP's by 1.1% on average, in 82 of our bare films.", "On average over the 306 of our bare Hf0.5Zr0.5O2 films that had both, one-shot HSE06 differs from self-consistent HSE06 by 0.2% in the energy for each area, +0.05 eV (+0.6%) in the ionisation energy and +0.13 eV (+2.4%) in the gap."], "thickness_at_the_crystal's_density_nm": 1.47, "r²SCAN+rVV10_phase": "Of the 53 bonds that its middle has as cut, it has broken 0, and it has made 0 new. As vectors they lie 0.03 Å from the crystal's. The coordination there is 6.8. So it keeps its phase.", "energies": {"about": "The film's energy over that of its crystal and the gases, for the area of its two faces, so it's their mean. The cell takes up 4 H2O, as free molecules at 0 K.", "surface_energy_J_per_m2": {"r²SCAN+rVV10": 0.466, "r²SCAN": 0.337, "PBEsol": 0.289, "LDA": 0.222, "one-shot HSE06": 0.363, "spread_as_percent_of_the_main_value": 52}, "the_compound's_usual_phase": "monoclinic (P2₁/c)", "the_film's_energy_over_that_phase's_crystal_and_the_gases_meV_per_cation": {"r²SCAN+rVV10": 170.7, "r²SCAN": 150.2, "PBEsol": 137.1, "LDA": 106.3, "one-shot HSE06": 169.1}, "its_own_crystal's_part_of_that_meV_per_cation": {"r²SCAN+rVV10": 38.7, "r²SCAN": 54.6, "PBEsol": 55.2, "LDA": 43.3, "one-shot HSE06": 66.1}, "coverage": "4.41 × (H2O taken up) per nm²", "energy_of_the_change_from_the_bare_film_eV": {"for": "the whole cell", "r²SCAN+rVV10": -6.779, "r²SCAN": -6.098, "PBEsol": -6.014, "LDA": -7.75, "one-shot HSE06": -5.28, "methods_agree_on_the_sign": "yes"}}, "r²SCAN+rVV10_stress": {"about": "The film's stress beyond its crystal's, as the mean of its two faces. It's positive where a face would shrink, and x is along the cell's first axis.", "surface_stress_N_per_m": {"xx": 2.45, "yy": 1.4, "xy": -0.49}}, "r²SCAN+rVV10_polarisation": {"the_crystal's_bound_charge_by_formal_charges": "0.87 e on each face of the cell (31 μC/cm²), positive on the bottom", "opposite_charge_of_the_moved_ions_e": 1, "cations'_mean_shift_against_the_anions_along_x_y_and_the_normal_A": {"in_the_crystal": [0.204, -0.127, -0.16], "in_the_film's_middle": [0.206, -0.134, -0.179]}, "about_that_shift": "The film's is the crystal's, plus the mean change in each middle cation's offset from the centre of the 8 anions that are its nearest in the unstrained crystal. ", "that_shift_in_the_middle_along_the_crystal's_as_percent_of_it": 105}, "levels_eV": {"the_top's_vacuum_over_the_bottom's": {"r²SCAN+rVV10": 0.06, "r²SCAN": 0.07, "PBEsol": 0.03, "LDA": 0.02}, "about_the_edges": "Against the vacuum beside each face. The film's own edges are its last filled and first empty levels, wherever in the film they lie. The crystal's edges are those of the bulk, placed by the mean potential at the middle layers' cations, so they leave out surface states and confinement.", "the_film's_own_edges": {"r²SCAN+rVV10": {"top": {"ionisation_energy": 6.32, "electron_affinity": 1.77}, "bottom": {"ionisation_energy": 6.26, "electron_affinity": 1.71}, "gap": 4.56}, "one-shot HSE06": {"top": {"ionisation_energy": 7.08, "electron_affinity": 1.3}, "bottom": {"ionisation_energy": 7.02, "electron_affinity": 1.24}, "gap": 5.78}}, "the_crystal's_edges": {"r²SCAN+rVV10": {"top": {"ionisation_energy": 6.26, "electron_affinity": 1.71}, "bottom": {"ionisation_energy": 6.2, "electron_affinity": 1.65}, "gap": 4.55}, "one-shot HSE06": {"top": {"ionisation_energy": 7.01, "electron_affinity": 1.23}, "bottom": {"ionisation_energy": 6.95, "electron_affinity": 1.17}, "gap": 5.78}}, "change_in_the_crystal's_ionisation_energy_from_the_bare_film_as_the_faces'_mean": {"r²SCAN+rVV10": -1.08, "one-shot HSE06": -1.08, "methods_agree_on_the_sign": "yes"}}, "r²SCAN+rVV10_structure": {"about": "Coordinations are Hoppe's effective ones, with their weighted bond lengths. An anion's charge is Bader's, with its hydrogens'. A face's anions are those down to 1.2 Å under its outer layer of cations.", "space_group_within_0.05_A": "P1", "its_cut_leaves_two_like_faces": false, "the_crystal": {"coordination": 6.8, "bond_A": 2.139, "bader_charge_e": 2.67, "anions": ["4 O on 3 cations at 2.11 Å, -1.33 e", "4 O on 4 cations at 2.18 Å, -1.35 e"]}, "layers_of_cations_from_the_top": {"coordination": [6.4, 6.7, 6.8, 6.8, 6.5], "bond_A": [2.125, 2.138, 2.14, 2.141, 2.157], "bader_charge_e": [2.67, 2.67, 2.67, 2.67, 2.66]}, "spacings_between_them_A": [2.963, 2.949, 2.941, 2.951], "their_changes_from_the_crystal's_percent": [0.5, 0.0, -0.3, 0.1], "each_face's_anions_and_any_foreign_ones_inside": {"top": ["3 O on 3 cations at 2.11 Å, -1.32 e", "2 O on 4 cations at 2.19 Å, -1.35 e", "2 OH on 1 cation at 2.10 Å, -0.68 e", "2 OH on 2 cations at 2.14 Å, -0.69 e", "1 OH on 3 cations at 2.27 Å, -0.69 e"], "bottom": ["4 O on 3 cations at 2.16 Å, -1.32 e", "2 O on 4 cations at 2.18 Å, -1.34 e", "3 OH on 2 cations at 2.25 Å, -0.70 e"]}, "cell_A": [[7.142, 0.0, 0.0], [3.541, 6.355, 0.0], [0.0, 0.0, 30.7]], "fractional_positions": {"H": "0.9631 0.5585 0.7715; 0.4086 0.5886 0.7692; 0.3445 0.3323 0.7402; 0.7597 0.3334 0.7374; 0.8005 0.8372 0.7335; 0.2188 0.9776 0.2460; 0.5135 0.6311 0.2294; 0.9349 0.5973 0.2285", "O": "0.4768 0.4724 0.7494; 0.8730 0.6161 0.7464; 0.2741 0.2681 0.7231; 0.7503 0.9714 0.7150; 0.8336 0.3006 0.7092; 0.3118 0.8734 0.7059; 0.1420 0.6574 0.6841; 0.6763 0.6769 0.6670; 0.1294 0.1878 0.6542; 0.5310 0.2674 0.6531; 0.9332 0.9589 0.6241; 0.3976 0.6597 0.6166; 0.9862 0.5490 0.6131; 0.4785 0.9956 0.6101; 0.8012 0.3421 0.5912; 0.3339 0.3613 0.5688; 0.7928 0.8638 0.5579; 0.1772 0.9564 0.5546; 0.5847 0.6399 0.5303; 0.0521 0.3498 0.5212; 0.6499 0.2291 0.5176; 0.1378 0.6786 0.5123; 0.4603 0.0263 0.4964; 0.9945 0.0481 0.4725; 0.4562 0.5420 0.4616; 0.8251 0.6448 0.4587; 0.2404 0.3194 0.4345; 0.7088 0.0350 0.4253; 0.3166 0.9098 0.4221; 0.7976 0.3637 0.4159; 0.1186 0.7114 0.4042; 0.6557 0.7331 0.3733; 0.1141 0.2303 0.3647; 0.4812 0.3263 0.3630; 0.8973 0.0078 0.3403; 0.3408 0.7448 0.3343; 0.9868 0.5984 0.3284; 0.4484 0.0490 0.3174; 0.7561 0.4058 0.3082; 0.3163 0.4190 0.2768; 0.7840 0.9162 0.2703; 0.0915 0.0560 0.2645; 0.4380 0.7339 0.2517; 0.8954 0.5222 0.2490", "Hf": "0.9963 0.4799 0.6859; 0.0066 0.9884 0.6842; 0.6656 0.6746 0.5915; 0.6519 0.1651 0.5882; 0.3267 0.3566 0.4951; 0.3159 0.8450 0.4919; 0.9898 0.0399 0.4001; 0.9746 0.5323 0.3967; 0.6322 0.2075 0.3027; 0.6566 0.7265 0.2999", "Zr": "0.4742 0.5459 0.6831; 0.4710 0.0218 0.6790; 0.1408 0.2190 0.5851; 0.1357 0.7037 0.5814; 0.8030 0.9026 0.4891; 0.7927 0.3900 0.4858; 0.4654 0.5861 0.3929; 0.4529 0.0699 0.3891; 0.1155 0.2978 0.2980; 0.1207 0.7608 0.2937"}}, "run_times": ["a crystal's r²SCAN+rVV10 relaxation in VASP, with steps from PET-MAD, 2 runs (12 atoms): 255 to 281 s each on 16 vCPUs (AMD EPYC, Intel Xeon).", "a search of the faces with the learned potential PET-MAD, 5 runs (60 to 72 atoms): 336 to 939 s each on 16 vCPUs (AMD EPYC, Intel Xeon).", "a film's r²SCAN+rVV10 relaxation in VASP, with steps from PET-MAD, 7 runs (60 to 72 atoms): 711 to 1,101 s each on 16 vCPUs (AMD EPYC).", "relaxations with the learned potential PET-MAD, 2 runs (60 to 72 atoms): 32 to 122 s each on 8 vCPUs (Intel Xeon).", "a film's single points in VASP, in r²SCAN+rVV10, r²SCAN, PBEsol and the LDA, with Bader's charges by critic2, 2 runs (60 to 72 atoms): 1,193 to 1,645 s each on 16 vCPUs (AMD EPYC).", "a film's one-shot HSE06 single point in VASP, after one in r²SCAN+rVV10, 2 runs (60 to 72 atoms): 1,183 to 1,662 s each on 16 vCPUs (AMD EPYC, Intel Xeon).", "a crystal's single points in VASP, in r²SCAN+rVV10, r²SCAN, PBEsol and the LDA, with Bader's charges by critic2 (12 atoms): 248 s on 8 vCPUs (AMD EPYC).", "a crystal's one-shot HSE06 single point in VASP, after one in r²SCAN+rVV10, 3 runs (12 atoms): 174 to 248 s each on 8 vCPUs (AMD EPYC).", "a crystal's single points in VASP, in r²SCAN+rVV10, r²SCAN, PBEsol and the LDA, with Bader's charges by critic2, 2 runs (12 atoms): 169 to 322 s each on 16 vCPUs (AMD EPYC).", "a molecule's r²SCAN+rVV10 relaxation in VASP, and its single points in the other functionals (3 atoms): 457 s on 16 vCPUs (AMD EPYC)."]}